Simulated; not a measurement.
{"formula": "CeCd2", "space_group": "P6/mmm", "property": "electric field gradients and quadrupole couplings", "method": {"name": "r²SCAN", "program": "dft", "known_error": "In our tests on 74 crystals, none a known magnet or with a U, 83 quadrupole couplings lay typically 10% from the measured ones, but small ones can be far off, and in four salts with nearly degenerate d orbitals Fe's Mössbauer splittings were mostly 1.6 to 3 times too large."}, "notes": ["The gradients are for atoms at rest. Vzz is the tensor's principal value of largest size.", "Spin–orbit coupling is left out, which can move the gradients at and beside Ce. In our tests it moved some heavy elements' by next to nothing, and Bi's in Bi₂Se₃ by over half.", "The gradients are those of the magnetic state, whose order, uneven filling of the orbitals or slight distortion can give a site a gradient or an asymmetry that the structure's symmetry forbids. Where it makes a site's atoms differ, the largest is given.", "The remaining notes are on the crystal's structure and ground state.", "r²SCAN leaves the 4f electron of trivalent Ce at the Fermi level, which can make an insulator a metal. A partly filled 4f shell has several states in r²SCAN, and a calculation can end in one that is up to 0.1 eV per atom above the lowest.", "r²SCAN can give a metal moments that are too large, or that the real one lacks, and can choose the wrong order."], "caution": "The crystal's structure or ground state is in some doubt; see the notes after the results.", "values": {"sites": {"Ce": {"Vzz_1e21_V_per_m2": null}, "Cd": {"Vzz_1e21_V_per_m2": 10.1, "asymmetry": 0.05, "Vzz_axis": "along c"}}}, "structure": {"cell": {"a": 5.105, "c": 3.392}, "sites": [["Ce", "1a", 0, 0, 0], ["Cd", "2d", "1/3", "2/3", 0.5]], "relaxed_in": "r²SCAN", "starting_structure": "a calculated one from the Materials Project"}, "ground_state": {"method": "r²SCAN", "program": "dft", "energy_above_hull_meV_per_atom": 0, "magnetic_order": "ferromagnetic", "kind_of_order_is_decided_in_this_method": false}, "notes_on_the_results": {"notes": ["In 10²¹ V/m², Vzz comes out as +12.0 (asymmetry 0.04) at Ce. That isn't given as a value, since the f shell may be partly filled, and this calculation can't be relied on for which of its orbitals are filled.", "The remaining notes are on the crystal's structure and ground state.", "Learned potentials relaxed some other structures of this formula and put them higher, and DFT didn't calculate them, so one may still be lower.", "The magnetic order is undecided, since no other order was obtained on this structure."]}, "run_times": {"this_property": ["r²SCAN single point with electric field gradients, 2 runs (12 atoms, spin-polarised): 4.8 min (288 k-points) and 5.0 min (640 k-points) on 16 vCPUs (Intel Xeon)."]}}